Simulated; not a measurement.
{"formula": "Zr3Ni2IrAl3", "space_group": "P-62m", "property": "relaxed structure and formation energy", "method": {"name": "r²SCAN", "program": "dft", "known_error": "On alloys and other crystals with few anions or none in our tests, it missed measured formation enthalpies by 0.05 eV per atom and volumes by 1.5% on average. Its competing phases and elements may have used any of our builds. Put on one zero, their energies agreed within 0.13 meV per atom in nine of ten, but about one magnetic run in fifty ended in another state."}, "notes": ["A learned potential took the relaxation's first steps, and DFT finished it. No distortion of lower symmetry was looked for, except any that an order of spins or orbitals brings, so the crystal may be unstable against one.", "The values with spin–orbit coupling rest on a further run, with no atom moved. All the others leave it out.", "The hull is built from a list of measured and predicted phases of these elements, in the same method. Most of those were relaxed by a learned potential and then loosely by DFT, which in a few left the potential's cell as it was.", "In our tests the cohesive energies of 22 transition metals missed by 0.4 eV per atom on average, and a compound carries its elements' errors in proportion.", "The states at the Fermi level are averaged over about 0.1 eV.", "The formation energy is relative to ω-Zr (lower in r²SCAN than its usual form), ferromagnetic fcc Ni, fcc Ir and fcc Al.", "Our list of phases has no other structure of this formula, so none was compared."], "structure": {"cell": {"a": 6.817, "c": 3.686}, "sites": [["Zr", "3f", 0.4138, 0, 0], ["Ni", "2d", "1/3", "2/3", 0.5], ["Ir", "1a", 0, 0, 0], ["Al", "3g", 0.7446, 0, 0.5]], "relaxed_in": "r²SCAN", "before_relaxation": {"source": "a calculated one from the Open Quantum Materials Database", "space_group": "P-62m", "cell": {"a": 6.876, "c": 3.688}, "sites": [["Zr", "3f", 0.4118, 0, 0], ["Ni", "2d", "1/3", "2/3", 0.5], ["Ir", "1a", 0, 0, 0], ["Al", "3g", 0.7423, 0, 0.5]]}}, "values": {"formation_energy_eV_per_atom": -0.751, "energy_above_hull_meV_per_atom": 46, "cohesive_energy_eV_per_atom": 5.67, "band_gap_eV": 0.0, "states_at_fermi_level_per_eV_per_atom": 0.65, "unenhanced_sommerfeld_coefficient_mJ_per_K2_per_mol_of_atoms": 1.53, "density_g_per_cm3": 7.43, "volume_Å3_per_atom": 16.48, "magnetic_order": "none", "formation_energy_with_spin_orbit_eV_per_atom": -0.75, "band_gap_with_spin_orbit_eV": 0.0, "states_at_fermi_level_with_spin_orbit_per_eV_per_atom": 0.66, "dimensions_of_bonding": 3, "is_polar": false, "nearest_neighbours_Å": {"Ir–Al": 2.54, "Ni–Al": 2.58, "Zr–Ni": 2.76}, "neighbours": {"Zr": "4 Ni at 2.76 Å, 1 Ir at 2.82 Å, 6 Al (2 at 2.91 and 4 at 3.08 Å) and 4 Zr at 3.56 Å", "Ni": "3 Al at 2.58 Å and 6 Zr at 2.76 Å", "Ir": "6 Al at 2.54 Å and 3 Zr at 2.82 Å", "Al": "2 Ir at 2.54 Å, 2 Ni at 2.58 Å, 6 Zr (2 at 2.91 and 4 at 3.08 Å) and 2 Al at 3.02 Å"}, "shortest_distances_of_other_pairs_Å": {"Ni–Ni": 3.69, "Ir–Ir": 3.69}, "lowest_mixture_of_other_formulas": [{"formula": "ZrNiAl", "space_group": "P-62m", "share_of_atoms": 0.515, "formation_energy_eV_per_atom": -0.677, "structure_is_from": "the Materials Project"}, {"formula": "Zr6Ir5Al7", "space_group": "P6_3/mcm", "share_of_atoms": 0.364, "formation_energy_eV_per_atom": -1.01, "structure_is_by_analogy": true}, {"formula": "Ni2ZrAl", "space_group": "P6_3/mmc", "share_of_atoms": 0.081, "formation_energy_eV_per_atom": -0.639, "structure_is_from": "OQMD"}, {"formula": "Zr2NiIr", "space_group": "Pmn2_1", "share_of_atoms": 0.04, "formation_energy_eV_per_atom": -0.73, "structure_is_by_analogy": true}], "energy_above_that_mixture_meV_per_atom": 46}, "notes_on_the_results": {"notes": ["No lower state came from starting with parallel or opposed spins."]}, "run_times": {"relaxation_and_ground_state": ["The learned potential PET-OMat, first guess at the structure, which DFT may not use (9 atoms): 11 s on 4 vCPUs (AMD EPYC).", "r²SCAN single point, 10 runs: from 10 s (9 atoms, 250 k-points, light settings) to 33 s (18 atoms, 5×5×5 k-mesh, spin-polarised, light settings) on 4 vCPUs (AMD EPYC), summing to 3.0 min.", "r²SCAN single point, 2 runs (18 atoms, 180 k-points, spin-polarised, light settings): 26 to 33 s each on 16 vCPUs (AMD EPYC).", "r²SCAN relaxation (9 atoms, 360 k-points, 5 steps): 22 s on 4 vCPUs (AMD EPYC).", "r²SCAN single point with band energies (9 atoms, 396 k-points, bands at 148 k-points): 11 s on 16 vCPUs (AMD EPYC).", "r²SCAN single point with density of states (9 atoms, 200 k-points, 1,600-point k-mesh for the density of states): 17 s on 4 vCPUs (AMD EPYC).", "r²SCAN+SOC single point with density of states (9 atoms, 200 k-points, 1,600-point k-mesh for the density of states): 19 s on 16 vCPUs (AMD EPYC).", "Together these used 39 vCPU-minutes."]}}